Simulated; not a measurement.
{"formula": "FrMgAlF6", "space_group": "Imma", "property": "spin–orbit splittings at the band edges", "method": {"name": "r²SCAN with spin–orbit coupling", "program": "dft", "known_error": "In our tests on 11 semiconductors with no atom heavier than tellurium, r²SCAN's split-off energies were typically 5% under the measured ones (in Carrier and Wei, arXiv:cond-mat/0403409), while its gaps are usually too narrow, and its spin splittings have had only one test against measurement (Sakano et al., arXiv:1205.3005)."}, "notes": ["The bands, and so the gap, were made self-consistent with spin–orbit coupling, with no atom moved.", "The crystal has an inversion, which with time reversal keeps every level twofold, so no band's spins are split.", "Coordinates of k are in the reciprocal axes of the conventional cell.", "The remaining notes are on the crystal's structure and ground state.", "Nearly all the compounds of Fr from which the hull is built are copies of like elements' compounds, so a missing competing phase is likelier than usual.", "The gap of a halide in r²SCAN is typically 25 to 35% too narrow, by our tests."], "values": {"r²SCAN_gap_without_the_coupling_eV": 7.77, "r²SCAN_gap_with_the_coupling_eV": 7.74, "valence_top_at": "near k = (0, 0.58, 0)", "conduction_bottom_at": "Γ", "valence_spin_splitting_meV": 0, "valence_spin_splitting_coefficient_α_eV_Å": 0, "conduction_spin_splitting_meV": 0, "conduction_spin_splitting_coefficient_α_eV_Å": 0}, "structure": {"cell": {"a": 7.052, "b": 7.234, "c": 10.103}, "sites": [["Fr", "4e", 0, 0.25, 0.6246], ["Mg", "4a", 0, 0, 0], ["Al", "4c", 0.25, 0.25, 0.25], ["F", "4e", 0, 0.25, 0.3028], ["F", "4e", 0, 0.25, 0.9267], ["F", "16j", 0.201, 0.0742, 0.1296]], "relaxed_in": "r²SCAN", "starting_structure": "a guess, made by putting other elements into another crystal's structure, with its cell estimated from like compounds, by learned potentials and a fit to DFT's volumes"}, "ground_state": {"method": "r²SCAN", "program": "dft", "energy_above_hull_meV_per_atom": 0, "magnetic_order": "none"}, "notes_on_the_results": {"notes": ["Without the coupling, neither edge is a threefold level that lies clear of the other bands, so no split-off energy is given."]}, "run_times": {"this_property": ["r²SCAN+SOC single point with band energies (18 atoms, 48 k-points, with a search for the band edges over many further k-points): 5.0 min on 16 vCPUs (Intel Xeon)."]}}